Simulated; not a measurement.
{"formula": "Mg2Pd3Sn", "space_group": "P-3m1", "property": "surface energy and work function", "of": {"face": "(0 0 0 1)", "terminations": ["half a plane of Pd, with Mg at 0.93 Å, Pd at 1.83 Å and Mg at 2.73 Å beneath it as cut", "half a plane of Pd, with Sn at 0.93 Å beneath it as cut"]}, "method": {"name": "r²SCAN on a slab", "program": "dft", "known_error": "In our r²SCAN tests, work functions were 0.2 eV too low on average and up to 0.7 (37 faces of 16 crystals), and five elements' mean surface energies within 21% of measurement; compounds' are untested."}, "notes": ["The surface stress is rough: in our test on one face of a metal, it went from 0.8 to 1.9 N/m with the mesh and the thickness.", "The cut leaves half of one plane on each side, and a face that ends in a whole plane can have very different values.", "The slab's two sides differ, so its energy and stress are their means, and any pair of numbers is in the order of the terminations.", "The slab is bare and stoichiometric. A learned potential (PET-OMat) chose its cut and starting positions, from which r²SCAN relaxed it, with its middle held. A reconstruction may have been missed, and no other thickness was tried.", "The values leave out spin–orbit coupling."], "values": {"mean_surface_energy_J_per_m2": 1.25, "work_function_eV": [3.98, 4.52], "mean_tensile_surface_stress_averaged_over_directions_N_per_m": 1.5, "outer_atoms_move_out_from_slab_middle_A": [{"Pd": -0.35}, {"Pd": -0.39}]}, "structure": {"cell": {"a": 4.534, "c": 5.52}, "sites": [["Mg", "2d", "1/3", "2/3", 0.1628], ["Pd", "1a", 0, 0, 0], ["Pd", "2d", "1/3", "2/3", 0.6687], ["Sn", "1b", 0, 0, 0.5]], "relaxed_in": "r²SCAN", "starting_structure": "a calculated one from the Alexandria database", "slab": {"atoms": 36, "thickness_A": 16.6, "surface_cell": {"a": 4.53, "b": 7.85, "gamma": 90.0}}}, "ground_state": {"method": "r²SCAN", "program": "dft", "energy_above_hull_meV_per_atom": 0, "magnetic_order": "none"}, "notes_on_the_results": {"notes": ["The cut breaks 19.7 Mg–Pd (2.73 to 2.79 Å), 16.9 Mg–Sn (3.21 Å), 16.9 Pd–Pd (3.19 to 3.21 Å) and 14.0 Pd–Sn (2.76 to 2.78 Å) bonds per nm², for the two new faces together.", "Another cut of this face gives 1.24 J/m², as the mean of its two sides.", "Another cut of this face gives 1.36 J/m²."]}, "run_times": {"this_property": ["The learned potential PET-OMat, first guess at the structure, which DFT may not use (6 atoms): 10 s on 4 vCPUs (AMD EPYC).", "The learned potential PET-OMat, screening and relaxations of candidate slabs, 3 runs (at most 112 atoms): from 35 s (1 face) to 2.2 min (14 faces) on 16 vCPUs (AMD EPYC), summing to 3.6 min.", "r²SCAN relaxation in a fixed cell, 6 runs (cell with vacuum): from 22 s (18 atoms, 64 k-points, 3 steps) to 69 s (36 atoms, 40 k-points, 5 steps) on 16 vCPUs, summing to 4.5 min.", "r²SCAN single point, 8 runs: from 15 s (18 atoms, 144 k-points, cell with vacuum) to 3.2 min (36 atoms, 84 k-points, cell with vacuum) on 16 vCPUs, summing to 8.1 min.", "r²SCAN single point, 3 runs (6 atoms): from 27 s (12×12×12 k-mesh) to 1.9 min (2,030 k-points) on 4 vCPUs (Intel Xeon), summing to 4.0 min.", "Together these used 4.6 vCPU-hours.", "These runs were for 6 cuts of its faces together."]}}